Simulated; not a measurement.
{"formula": "TiVS3", "space_group": "P2_1/m", "property": "relaxed structure and formation energy", "method": {"name": "r²SCAN", "program": "dft", "known_error": "On magnetic metals in our tests, it missed measured formation enthalpies by 0.08 eV per atom and volumes by 2% on average. Its competing phases and elements may have used any of our builds. Put on one zero, their energies agreed within 0.13 meV per atom in nine of ten, but about one magnetic run in fifty ended in another state."}, "notes": ["A learned potential took the relaxation's first steps, and DFT finished it. No distortion of lower symmetry was looked for, except any that an order of spins or orbitals brings, so the crystal may be unstable against one.", "The hull is built from a list of measured and predicted phases of these elements, in the same method. Most of those were relaxed by a learned potential and then loosely by DFT, which in a few left the potential's cell as it was.", "In our tests the cohesive energies of 22 transition metals missed by 0.4 eV per atom on average, and a compound carries its elements' errors in proportion.", "A label such as S1 counts that element's sites, in the structure's order.", "The formation energy is relative to ω-Ti (lower in r²SCAN than its usual form), bcc V and orthorhombic S₈.", "Our list of phases has no other structure of this formula, so none was compared.", "Without a U, r²SCAN can turn an insulating sulfide or selenide with moments into a metal, as r²SCAN did GaV₄S₈ in our tests, though most such metals had no gap in HSE06 either.", "r²SCAN can give a metal moments that are too large, or that the real one lacks, and can choose the wrong order."], "caution": "Some of these results are doubtful; see the notes after them.", "structure": {"cell": {"a": 6.054, "b": 3.433, "c": 8.708, "beta": 103.97}, "sites": [["Ti", "2e", 0.2243, 0.25, 0.4926], ["V", "2e", 0.3828, 0.25, 0.8603], ["S", "2e", 0.5317, 0.25, 0.3367], ["S", "2e", 0.752, 0.25, 1.0023], ["S", "2e", 0.9875, 0.25, 0.6771]], "relaxed_in": "r²SCAN", "before_relaxation": {"source": "a calculated one from the Alexandria database", "space_group": "P2_1/m", "cell": {"a": 6.032, "b": 3.297, "c": 8.612, "beta": 104.7}, "sites": [["Ti", "2e", 0.2317, 0.25, 0.4957], ["V", "2e", 0.3815, 0.25, 0.8659], ["S", "2e", 0.5215, 0.25, 0.3268], ["S", "2e", 0.7582, 0.25, 0.9965], ["S", "2e", 0.993, 0.25, 0.6817]]}}, "values": {"formation_energy_eV_per_atom": -1.416, "energy_above_hull_meV_per_atom": 52, "cohesive_energy_eV_per_atom": 5.06, "band_gap_eV": 0.0, "states_at_fermi_level_per_eV_per_atom": 0.25, "unenhanced_sommerfeld_coefficient_mJ_per_K2_per_mol_of_atoms": 0.59, "density_g_per_cm3": 3.69, "volume_Å3_per_atom": 17.56, "magnetic_order": "antiferromagnetic", "kind_of_order_is_decided_in_this_method": true, "net_moment_μB_per_formula_unit": 0.0, "dimensions_of_bonding": 3, "is_polar": false, "nearest_neighbours_Å": {"V–S": 2.28, "Ti–S": 2.4}, "neighbours": {"Ti": "6 S at 2.40 to 2.55 Å, 1 V at 3.11 Å and 2 Ti at 3.24 Å [TiS₆ octahedron, angles 85 to 95°]", "V": "6 S at 2.28 to 2.57 Å, 2 V at 3.04 Å and 1 Ti at 3.11 Å [VS₆ octahedron, uneven bonds, angles 84 to 98°]", "S1": "3 Ti (2 at 2.51 and 1 at 2.55 Å) and 2 V at 2.57 Å", "S2": "3 V (1 at 2.28 and 2 at 2.35 Å)", "S3": "3 Ti (1 at 2.40 and 2 at 2.42 Å) and 1 V at 2.54 Å"}, "lowest_mixture_of_other_formulas": [{"formula": "Ti4VS8", "space_group": "C2/m", "share_of_atoms": 0.65, "formation_energy_eV_per_atom": -1.557, "structure_is_by_analogy": true}, {"formula": "V3S4", "space_group": "C2/m", "share_of_atoms": 0.35, "formation_energy_eV_per_atom": -1.304, "structure_is_from": "the Materials Project"}], "energy_above_that_mixture_meV_per_atom": 52}, "notes_on_the_results": {"notes": ["The states at the Fermi level are averaged over about 0.1 eV. Its bands overlap so little that this average may be what gives it most of them, so they and the Sommerfeld coefficient are only rough.", "Through its 6 S, Ti shares a face with 1 V, edges with 6 Ti, and corners with 6 V. Through its 6 S, V shares a face with 1 Ti, edges with 4 V, and corners with 6 Ti.", "The relaxed crystal is itself among the listed phases, one from Alexandria.", "It has no gap, as the valence and conduction bands overlap, by at least 0.20 eV."]}, "run_times": {"relaxation_and_ground_state": ["The learned potential PET-OMat, first guess at the structure, which DFT may not use (10 atoms): 8 s on 4 vCPUs (Intel Xeon).", "r²SCAN single point, 2 runs (10 atoms): 10 s (280 k-points, light settings) and 16 s (60 k-points, spin-polarised) on 4 vCPUs (AMD EPYC).", "r²SCAN single point, 17 runs (spin-polarised): from 10 s (10 atoms, 288 k-points, light settings) to 26 s (20 atoms, 288 k-points) on 16 vCPUs (AMD EPYC), summing to 4.3 min.", "r²SCAN relaxation, 6 runs (spin-polarised): from 21 s (20 atoms, 108 k-points, 5 steps) to 38 s (10 atoms, 252 k-points, 9 steps) on 16 vCPUs (AMD EPYC), summing to 2.7 min.", "r²SCAN single point (10 atoms, 280 k-points, spin-polarised, light settings): 1.8 min on 16 vCPUs (AMD EPYC).", "r²SCAN single point with band energies, 3 runs (20 atoms, 288 k-points, spin-polarised): from 26 s (bands at 15 k-points) to 44 s (bands at 204 k-points) on 16 vCPUs (AMD EPYC), summing to 1.7 min.", "Together these used 2.8 vCPU-hours."]}}